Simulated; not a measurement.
{"formula": "Rb5SiO4(OH)", "space_group": "C2/m", "property": "elastic stiffness", "method": {"name": "r²SCAN, from the stresses under strains of about 1% with the atoms relaxed, at 0 K", "program": "dft", "known_error": "In our tests of r²SCAN on semiconductors and insulators without moments, the bulk modulus was typically 6% from the measured one (167 crystals), and the shear modulus 4%, mostly too high (57)."}, "notes": ["The constants are the independent ones, in Voigt's notation, with x along a and y in the plane of a and b.", "The first three moduli are a polycrystal's, as Hill's means of Reuss's and Voigt's bounds, and they give the sound speeds and the Debye temperature. The hydrostatic bulk modulus is a single crystal's, in the limit of zero pressure. The minimum conductivity is Cahill's estimate of what vibrations alone would carry in the same solid fully disordered, at high temperature, and isn't the crystal's.", "An elastically stable crystal can still have unstable vibrations.", "The remaining notes are on the crystal's structure and ground state.", "The gap in r²SCAN is typically 20 to 30% too narrow, by our tests."], "structure": {"cell": {"a": 7.381, "b": 10.773, "c": 11.957, "beta": 106.26}, "sites": [["Rb", "4g", 0, 0.1924, 0], ["Rb", "4i", 0.2311, 0, 0.4694], ["Rb", "4i", 0.2874, 0, 0.8969], ["Rb", "8j", 0.1526, 0.2598, 0.3017], ["H", "4h", 0, 0.2879, 0.5], ["Si", "4i", 0.3294, 0, 0.1957], ["O", "4h", 0, 0.1985, 0.5], ["O", "4i", 0.1084, 0, 0.2019], ["O", "4i", 0.4783, 0, 0.3276], ["O", "8j", 0.1303, 0.3753, 0.875]], "relaxed_in": "r²SCAN", "starting_structure": "a calculated one from the Materials Project"}, "values": {"bulk_modulus_GPa": 33.2, "shear_modulus_GPa": 14.3, "young_modulus_GPa": 37.5, "poisson_ratio": 0.31, "elastically_stable": true, "elastic_constants_GPa": {"C11": 59.4, "C12": 20.8, "C13": 23.8, "C22": 49.4, "C23": 24.9, "C33": 57.0, "C44": 9.6, "C55": 17.7, "C66": 14.2, "C15": 6.0, "C25": 3.6, "C35": 4.3, "C46": 0.0}, "density_g_per_cm3": 3.9, "hydrostatic_bulk_modulus_GPa": 32.4, "bulk_modulus_bounds_GPa": [32.4, 33.9], "shear_modulus_bounds_GPa": [13.9, 14.7], "universal_anisotropy_index": 0.34, "bulk_over_shear_modulus": 2.32, "young_moduli_along_x_y_z_GPa": [45.8, 36.3, 40.8], "linear_compressibilities_along_x_y_z_per_TPa": [9.86, 12.3, 8.65], "longitudinal_sound_speed_km_per_s": 3.66, "transverse_sound_speed_km_per_s": 1.91, "mean_sound_speed_km_per_s": 2.14, "debye_temperature_K": 239, "minimum_lattice_thermal_conductivity_W_per_m_K": 0.58}, "ground_state": {"method": "r²SCAN", "program": "dft", "energy_above_hull_meV_per_atom": 0, "magnetic_order": "none"}, "run_times": {"this_property": ["r²SCAN relaxation in a fixed cell for the elastic constants, 9 runs (24 atoms, 45 k-points): from 13 s (3 steps) to 40 s (7 steps) on 16 vCPUs (AMD EPYC), summing to 3.6 min."]}}